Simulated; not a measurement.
{"material": "amorphous Mg₁O₀.₈₆N₀.₁ on 4H-SiC", "family": "amorphous insulators on GaN and silicon carbide", "design": {"channel": "4H-SiC", "host": "Mg", "guest": "Mg", "share": 0.3, "nitrogen": 0.1}, "what": "one cell of amorphous Mg₁O₀.₈₆N₀.₁", "formula": "Mg68N6O59", "method": "Quenched from the melt with the learned potential PET-MAD, which also gave the vibrations, and relaxed with its cell in r²SCAN (our DFT code). The gap with vibrations is from one snapshot, so its difference from the gap at rest is noisy. A gap is at Γ. It passes over one filled level for every 20 anions, and up to as many empty ones that are spread over fewer than ten atoms. The optical permittivity is from r²SCAN in VASP.", "check_against_measurements": {"summary": "Barriers for holes were compared with 18 photoemission values from three groups, mostly of simple oxides on GaN. A change of insulator within one group's values was 0.63 eV off, against 1.03 eV for predicting no change, but among the metal oxides alone it was hardly better than predicting no change. Barriers for electrons failed the same check (1.6 eV off, no better than no change), and oxynitrides, the interface's own dipole and the other properties are unchecked.", "properties": {"barrier for holes": {"bar": "missed, with an error in a change of 0.63 eV, where 0.5 was allowed and predicting no change gives 1.03", "least_change_taken_as_resolved": "0.65 eV"}}, "failed": {"barrier for electrons": "an error in a change of 1.63 eV, against a bar of 0.50 and 1.60 for predicting no change"}}, "known_limit": "Against 12 measured cases on GaN and SiC, ten of this method's conduction edges were within about 0.8 eV, as often high as low. MgO's was about 3 eV too low, and that of an oxide of Al and Ti 1.5 eV too high. So a change in the barrier for electrons between insulators was no better than predicting none.", "caveats": ["By our own rule, a cell is partly crystallised if its cations' strongest Bragg peak is over half a perfect crystal's. Glassy ones have 0.15 to 0.4 of it, and some lie between.", "The hybrid's gaps of these glasses can miss those of real films by about 2 eV either way. Silica's is 9.9 eV against a measured 8.9 (Afanas'ev and Stesmans, 2000), and MgO's barriers on GaN are 2.3 eV for holes and 0.1 for electrons, against a measured 1.2 and 2.8 (Supardan and colleagues, 2019)."], "quench_ps": 13.8, "partly_crystallised": false, "density_g_cm3": 2.859, "optical_permittivity_zz": 3.127, "gap_ev": {"r2scan": 2.542, "hse06": 3.322, "dielectric_dependent_pbe0": 4.622, "dielectric_dependent_pbe0_with_vibrations": 4.37}, "cations": {"Mg": {"anions_around": 4.279, "median_bond_angstrom": 2.014}}, "largest_force_left_ev_angstrom": 0.046, "structure_from_learned_potential": {"lattice_angstrom": [[11.63, 0.0, 0.0], [0.0, 11.63, 0.0], [0.0, 0.0, 11.63]], "sites_fractional": [["Mg", 0.7582, 0.2991, 0.0839], ["Mg", 0.7703, 0.1908, 0.7875], ["Mg", 0.624, 0.9626, 0.6817], ["Mg", 0.2652, 0.8378, 0.7703], ["O", 0.5713, 0.7593, 0.866], ["Mg", 0.7504, 0.0627, 0.0363], ["O", 0.4255, 0.2274, 0.6094], ["Mg", 0.1347, 0.4647, 0.347], ["O", 0.9481, 0.9463, 0.21], ["Mg", 0.4406, 0.3728, 0.7067], ["O", 0.6762, 0.0262, 0.1888], ["Mg", 0.0484, 0.5722, 0.5534], ["Mg", 0.445, 0.3012, 0.2336], ["O", 0.8688, 0.9998, 0.9275], ["Mg", 0.8933, 0.4238, 0.8685], ["Mg", 0.7189, 0.8566, 0.9152], ["Mg", 0.5169, 0.6778, 0.2845], ["O", 0.4983, 0.7216, 0.1153], ["O", 0.6028, 0.9625, 0.9951], ["O", 0.4724, 0.6386, 0.452], ["Mg", 0.916, 0.8106, 0.1129], ["Mg", 0.0391, 0.9426, 0.9208], ["N", 0.7525, 0.7583, 0.0614], ["Mg", 0.491, 0.6437, 0.7698], ["O", 0.7508, 0.8717, 0.7499], ["O", 0.8567, 0.4293, 0.0382], ["Mg", 0.5807, 0.4626, 0.1369], ["Mg", 0.5698, 0.1591, 0.5606], ["O", 0.8638, 0.1713, 0.1086], ["Mg", 0.2632, 0.5202, 0.1569], ["O", 0.112, 0.7838, 0.3061], ["O", 0.3061, 0.2259, 0.1829], ["Mg", 0.3467, 0.2556, 0.4621], ["O", 0.7438, 0.4836, 0.4852], ["Mg", 0.2683, 0.6345, 0.659], ["O", 0.27, 0.5704, 0.323], ["O", 0.2587, 0.1147, 0.4329], ["O", 0.2177, 0.3635, 0.9364], ["Mg", 0.2767, 0.0135, 0.0131], ["Mg", 0.761, 0.6789, 0.2316], ["O", 0.5662, 0.93, 0.5244], ["Mg", 0.9888, 0.6745, 0.3085], ["Mg", 0.8901, 0.3952, 0.437], ["O", 0.0353, 0.9051, 0.7567], ["Mg", 0.1826, 0.3655, 0.6268], ["Mg", 0.6039, 0.5761, 0.5397], ["Mg", 0.4842, 0.9109, 0.8868], ["O", 0.8347, 0.3465, 0.2849], ["O", 0.0667, 0.1597, 0.2783], ["O", 0.6691, 0.2579, 0.4692], ["Mg", 0.8252, 0.1466, 0.5353], ["Mg", 0.4624, 0.453, 0.9445], ["Mg", 0.5302, 0.1606, 0.8868], ["O", 0.4454, 0.3075, 0.8652], ["Mg", 0.1509, 0.2684, 0.1889], ["Mg", 0.2422, 0.5038, 0.8416], ["Mg", 0.3433, 0.2732, 0.0169], ["O", 0.4927, 0.0345, 0.7705], ["Mg", 0.0007, 0.6011, 0.7699], ["O", 0.619, 0.5015, 0.9772], ["O", 0.8193, 0.5869, 0.8302], ["Mg", 0.3732, 0.7171, 0.0006], ["O", 0.7936, 0.353, 0.7436], ["O", 0.2373, 0.6685, 0.0813], ["Mg", 0.0671, 0.4093, 0.0075], ["O", 0.6399, 0.557, 0.2596], ["O", 0.9367, 0.6822, 0.6317], ["Mg", 0.3517, 0.1016, 0.695], ["Mg", 0.1214, 0.6811, 0.9621], ["O", 0.3473, 0.8585, 0.4206], ["Mg", 0.6126, 0.6679, 0.0009], ["Mg", 0.378, 0.5012, 0.4251], ["O", 0.388, 0.7463, 0.6839], ["Mg", 0.6574, 0.1566, 0.3122], ["Mg", 0.1062, 0.2015, 0.4386], ["O", 0.9187, 0.1217, 0.6997], ["O", 0.2357, 0.9675, 0.1718], ["O", 0.2509, 0.9737, 0.6675], ["Mg", 0.8368, 0.638, 0.4852], ["O", 0.384, 0.5857, 0.8901], ["N", 0.1181, 0.0915, 0.9821], ["O", 0.5996, 0.8262, 0.3061], ["O", 0.0224, 0.5498, 0.9282], ["Mg", 0.9322, 0.4619, 0.2001], ["Mg", 0.1459, 0.226, 0.865], ["O", 0.9898, 0.2907, 0.8795], ["O", 0.2028, 0.3516, 0.4597], ["O", 0.1689, 0.6734, 0.795], ["O", 0.1589, 0.2096, 0.6957], ["O", 0.0651, 0.9522, 0.514], ["Mg", 0.9535, 0.1536, 0.9715], ["Mg", 0.4509, 0.7904, 0.538], ["O", 0.8062, 0.0853, 0.3777], ["O", 0.6163, 0.3002, 0.1972], ["Mg", 0.6839, 0.4782, 0.819], ["Mg", 0.8793, 0.972, 0.7593], ["Mg", 0.1776, 0.8097, 0.1555], ["Mg", 0.5271, 0.073, 0.1214], ["O", 0.6914, 0.1971, 0.9399], ["O", 0.058, 0.8186, 0.0268], ["Mg", 0.9739, 0.2859, 0.6888], ["Mg", 0.6928, 0.8262, 0.4527], ["Mg", 0.3044, 0.0835, 0.2725], ["Mg", 0.0508, 0.8102, 0.6143], ["O", 0.6963, 0.708, 0.5674], ["O", 0.3259, 0.869, 0.9266], ["Mg", 0.9004, 0.187, 0.2717], ["O", 0.0459, 0.4552, 0.6803], ["Mg", 0.7961, 0.95, 0.2797], ["O", 0.3005, 0.4703, 0.6795], ["Mg", 0.6162, 0.8557, 0.1355], ["Mg", 0.6731, 0.3975, 0.3474], ["O", 0.9572, 0.2595, 0.5128], ["Mg", 0.859, 0.6008, 0.0062], ["Mg", 0.6931, 0.3763, 0.6047], ["Mg", 0.2367, 0.9621, 0.4978], ["N", 0.8446, 0.7829, 0.365], ["Mg", 0.9985, 0.8958, 0.3681], ["O", 0.4529, 0.3628, 0.3855], ["N", 0.9833, 0.5344, 0.4039], ["Mg", 0.7815, 0.7105, 0.7108], ["O", 0.4147, 0.1147, 0.0058], ["Mg", 0.0767, 0.0376, 0.1562], ["N", 0.5714, 0.4903, 0.6891], ["Mg", 0.4906, 0.9421, 0.3701], ["Mg", 0.0883, 0.0474, 0.6688], ["O", 0.9158, 0.6324, 0.1662], ["O", 0.415, 0.4236, 0.1073], ["N", 0.1067, 0.428, 0.1756], ["O", 0.1662, 0.695, 0.5459], ["O", 0.696, 0.1143, 0.6564], ["O", 0.4797, 0.0929, 0.2916], ["Mg", 0.239, 0.7233, 0.3947]]}, "structure_after_r2scan": {"lattice_angstrom": [[11.74, -0.056, 0.088], [-0.056, 11.303, -0.2], [0.088, -0.2, 11.738]], "sites_fractional": [["Mg", 0.7644, 0.2955, 0.0959], ["Mg", 0.7731, 0.1906, 0.785], ["Mg", 0.6302, 0.9625, 0.6846], ["Mg", 0.269, 0.842, 0.772], ["O", 0.5761, 0.7572, 0.8661], ["Mg", 0.7579, 0.0588, 0.0373], ["O", 0.4321, 0.2187, 0.6038], ["Mg", 0.1321, 0.464, 0.3385], ["O", 0.9422, 0.949, 0.2162], ["Mg", 0.4421, 0.3684, 0.7037], ["O", 0.682, 0.0297, 0.1931], ["Mg", 0.0415, 0.5656, 0.5481], ["Mg", 0.4397, 0.2998, 0.2313], ["O", 0.8819, 0.994, 0.9321], ["Mg", 0.886, 0.4233, 0.8748], ["Mg", 0.7197, 0.8518, 0.916], ["Mg", 0.5128, 0.6749, 0.2828], ["O", 0.494, 0.7273, 0.1168], ["O", 0.6102, 0.966, 0.9977], ["O", 0.4696, 0.6374, 0.451], ["Mg", 0.9146, 0.8132, 0.1119], ["Mg", 0.0503, 0.9461, 0.9225], ["N", 0.7501, 0.7597, 0.0652], ["Mg", 0.49, 0.6434, 0.7683], ["O", 0.7549, 0.8757, 0.7535], ["O", 0.8501, 0.4312, 0.0425], ["Mg", 0.5824, 0.4535, 0.129], ["Mg", 0.5735, 0.1409, 0.549], ["O", 0.8712, 0.1684, 0.1083], ["Mg", 0.2606, 0.5126, 0.149], ["O", 0.107, 0.7877, 0.3115], ["O", 0.2995, 0.2279, 0.1811], ["Mg", 0.3557, 0.2549, 0.4616], ["O", 0.7371, 0.483, 0.4842], ["Mg", 0.2652, 0.6323, 0.6571], ["O", 0.2693, 0.5723, 0.3135], ["O", 0.2558, 0.1193, 0.4301], ["O", 0.2198, 0.3733, 0.9393], ["Mg", 0.2839, 0.0168, 0.02], ["Mg", 0.7567, 0.6793, 0.2328], ["O", 0.5621, 0.9438, 0.5243], ["Mg", 0.9811, 0.6776, 0.3113], ["Mg", 0.8789, 0.3874, 0.4308], ["O", 0.0468, 0.905, 0.7595], ["Mg", 0.184, 0.3689, 0.6254], ["Mg", 0.5968, 0.5753, 0.5417], ["Mg", 0.49, 0.9108, 0.8939], ["O", 0.8217, 0.3329, 0.2804], ["O", 0.0691, 0.1558, 0.2762], ["O", 0.6608, 0.2563, 0.4631], ["Mg", 0.8361, 0.1363, 0.5419], ["Mg", 0.4626, 0.4497, 0.9404], ["Mg", 0.5388, 0.1599, 0.8923], ["O", 0.4418, 0.2981, 0.8587], ["Mg", 0.1419, 0.2554, 0.1657], ["Mg", 0.2495, 0.5095, 0.8427], ["Mg", 0.3418, 0.2723, 0.0163], ["O", 0.5015, 0.0289, 0.7766], ["Mg", 0.9979, 0.6019, 0.7691], ["O", 0.6177, 0.4983, 0.973], ["O", 0.8161, 0.5926, 0.8318], ["Mg", 0.3706, 0.719, 0.0036], ["O", 0.7952, 0.3547, 0.7416], ["O", 0.233, 0.6629, 0.0754], ["Mg", 0.0648, 0.4189, 0.0052], ["O", 0.6357, 0.5531, 0.2547], ["O", 0.9336, 0.6822, 0.6304], ["Mg", 0.3707, 0.0981, 0.7026], ["Mg", 0.1193, 0.6862, 0.9605], ["O", 0.3459, 0.8593, 0.4223], ["Mg", 0.608, 0.668, 0.0021], ["Mg", 0.3661, 0.5002, 0.4205], ["O", 0.3875, 0.7455, 0.6836], ["Mg", 0.6706, 0.161, 0.3159], ["Mg", 0.1093, 0.2089, 0.4315], ["O", 0.9196, 0.1183, 0.7003], ["O", 0.2363, 0.9628, 0.1713], ["O", 0.2574, 0.979, 0.6681], ["Mg", 0.8306, 0.6387, 0.4844], ["O", 0.39, 0.5872, 0.8916], ["N", 0.1264, 0.1034, 0.9897], ["O", 0.6009, 0.8272, 0.3077], ["O", 0.0122, 0.5578, 0.9285], ["Mg", 0.9289, 0.4595, 0.2023], ["Mg", 0.1473, 0.234, 0.8634], ["O", 0.9911, 0.2952, 0.8803], ["O", 0.2133, 0.3653, 0.459], ["O", 0.1712, 0.6736, 0.797], ["O", 0.1494, 0.2175, 0.6954], ["O", 0.0666, 0.9536, 0.519], ["Mg", 0.9582, 0.1575, 0.9725], ["Mg", 0.4456, 0.7934, 0.5387], ["O", 0.8104, 0.0766, 0.3859], ["O", 0.6078, 0.2853, 0.186], ["Mg", 0.6832, 0.4809, 0.8158], ["Mg", 0.8899, 0.9667, 0.7662], ["Mg", 0.1763, 0.8022, 0.1619], ["Mg", 0.5408, 0.0956, 0.1274], ["O", 0.701, 0.1947, 0.9395], ["O", 0.0617, 0.8283, 0.0349], ["Mg", 0.9771, 0.2891, 0.6878], ["Mg", 0.6873, 0.8287, 0.455], ["Mg", 0.3012, 0.0852, 0.2707], ["Mg", 0.0534, 0.8084, 0.6131], ["O", 0.6887, 0.7137, 0.571], ["O", 0.3295, 0.8713, 0.9272], ["Mg", 0.9038, 0.1697, 0.2696], ["O", 0.0471, 0.4579, 0.6763], ["Mg", 0.79, 0.9405, 0.2834], ["O", 0.3041, 0.4681, 0.6838], ["Mg", 0.6141, 0.8621, 0.1376], ["Mg", 0.6543, 0.3991, 0.3511], ["O", 0.9583, 0.2597, 0.5104], ["Mg", 0.8528, 0.6039, 0.0102], ["Mg", 0.6901, 0.3697, 0.6033], ["Mg", 0.2376, 0.9685, 0.4997], ["N", 0.8389, 0.783, 0.3706], ["Mg", 0.9919, 0.9053, 0.374], ["O", 0.4588, 0.3682, 0.3814], ["N", 0.9764, 0.5293, 0.3973], ["Mg", 0.7779, 0.7092, 0.7095], ["O", 0.4244, 0.1166, 0.0124], ["Mg", 0.0773, 0.0246, 0.1545], ["N", 0.5718, 0.4887, 0.6892], ["Mg", 0.4866, 0.9441, 0.368], ["Mg", 0.0922, 0.0511, 0.6693], ["O", 0.9139, 0.6368, 0.1675], ["O", 0.4164, 0.4213, 0.1031], ["N", 0.1008, 0.423, 0.1713], ["O", 0.1652, 0.6879, 0.544], ["O", 0.6974, 0.1194, 0.6521], ["O", 0.4744, 0.0948, 0.2914], ["Mg", 0.2336, 0.725, 0.3939]]}, "run_times": ["r²SCAN and HSE06 on the channel's crystal in our DFT code (8 atoms): 8 s on 16 vCPUs (Intel Xeon).", "melt, quench and vibrations of the glass with PET-MAD, 6 runs (133 atoms): 2,557 to 3,021 s each on 4 vCPUs (AMD EPYC).", "r²SCAN relaxation of the glass in our DFT code, 6 runs (133 atoms): 213 to 528 s each on 16 vCPUs (AMD EPYC).", "levels of the glass in our DFT code, once with HSE06 and twice with dielectric-dependent PBE0, 6 runs (133 atoms): 305 to 602 s each on 16 vCPUs (AMD EPYC).", "melt and quench of the insulator on the channel with PET-MAD, 10 runs (306 atoms): 1,238 to 1,796 s each on 16 vCPUs (AMD EPYC).", "r²SCAN relaxation of the stack in our DFT code, 10 runs (402 atoms): 287 to 547 s each on 16 vCPUs (Intel Xeon)."]}